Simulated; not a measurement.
{"formula": "Cs2NpB2O7", "space_group": "C2/c", "property": "effective masses", "method": {"name": "r²SCAN without spin–orbit coupling or phonons, as the bare bands' conductivity masses, averaged over each edge's carriers at 300 K", "program": "The DFT code and BoltzTraP2 26.3.1"}, "notes": ["A carrier's mass is the harmonic mean over directions.", "The distance to the next band is the least at one k-point, among the states within 0.1 eV of the edge.", "A density-of-states mass is that of one band with both spins which would hold as many carriers.", "The moments are held in their order, which a real crystal may have lost at 300 K. Another order, even of nearly the same energy, can halve or double a heavy mass.", "Values are capped at 50 mₑ. A heavier mass is only rough, and the interpolation's noise can make it far too light.", "In reality an actinide's 5f bands are much changed by spin–orbit coupling and by correlation, which are left out, so the figures for any edge that is made of them are only a rough guide.", "Coordinates of k are in the reciprocal axes of the conventional cell.", "The remaining notes are on the crystal's structure and ground state.", "A partly filled 5f shell has several states in r²SCAN, and a calculation can end in one that is up to 0.1 eV per atom above the lowest, with another gap and another ranking of the magnetic orders.", "The ground state's moments on neptunium are the spins alone, without the orbital moments that spin–orbit coupling brings. The real moments on neptunium, and their order, may be quite different, or they may vanish.", "r²SCAN puts the filled 5f levels of neptunium too high and the empty ones too low, so the real gap may be much wider than r²SCAN's, as it was by 1.5 to 2 eV in our tests of three dioxides.", "With spin–orbit coupling a gap in r²SCAN is usually too narrow, so it needn't be nearer the real one than the gap without.", "r²SCAN can choose the wrong magnetic order, or give one to a crystal that really has none."], "caution": "Some of these results are doubtful; see the notes after them.", "structure": {"cell": {"a": 13.165, "b": 5.325, "c": 13.334, "beta": 117.14}, "sites": [["Cs", "8f", 0.1027, 0.2191, 0.6505], ["Np", "4c", 0.25, 0.25, 0], ["B", "8f", 0.0871, 0.2577, 0.3527], ["O", "4e", 0, 0.1712, 0.25], ["O", "8f", 0.119, 0.4981, 0.8678], ["O", "8f", 0.1343, 0.0768, 0.4334], ["O", "8f", 0.1888, 0.3045, 0.0962]], "relaxed_in": "r²SCAN", "starting_structure": "a guess, made by putting other elements into another crystal's structure, and relaxing or resizing it with learned potentials"}, "values": {"electron_mass_mₑ": 15, "electron_masses_by_direction_mₑ": {"along b": 6.2, "along [101]": 24, "along [10−1]": "over 50"}, "electron_density_of_states_mass_mₑ": 11, "effective_density_of_conduction_states_at_300_K_per_cm3": 8.9e+20, "conduction_bottom_at": "zone-boundary point k = (0.5, 0.5, −0.5)", "distance_to_the_next_conduction_band_of_its_spin_eV": 0.0, "distance_to_the_conduction_bottom_of_the_other_spin_eV": 0.06, "hole_mass_mₑ": "over 50", "hole_masses_by_direction_mₑ": {"along b": "over 50", "at 13° from the normal to the bc plane": "over 50", "at 13° from c": "over 50"}, "hole_density_of_states_mass_mₑ": 25, "effective_density_of_valence_states_at_300_K_per_cm3": 3.2e+21, "valence_top_at": "zone-boundary point k = (1, 0, 0)", "distance_to_the_next_valence_band_of_its_spin_eV": 0.0, "distance_to_the_valence_top_of_the_other_spin_eV": 0.66}, "ground_state": {"method": "r²SCAN", "program": "dft", "energy_above_hull_meV_per_atom": 0, "magnetic_order": "ferromagnetic", "kind_of_order_is_decided_in_this_method": false}, "notes_on_the_results": {"notes": ["Electrons, whose edge lies at the zone-boundary point k = (0.5, 0.5, −0.5): 6.23 mₑ along b, 23.7 along [101] and over 1300 along [10−1], with a harmonic mean of 14.7. Their density-of-states mass, that of one band with both spins which would hold as many carriers as all their valleys do, is 10.8 mₑ. At the edge's own wavevector, the next band of its spin lies 0.03 eV higher. Among the states within 0.1 eV of the edge, that vertical distance falls to zero. The other spin's edge lies about 0.06 eV higher.", "Holes, whose edge lies at the zone-boundary point k = (1, 0, 0): 470 mₑ along b, 1900 at 13° from the normal to the bc plane and 6300 at 13° from c, with a harmonic mean of 1100. Their density-of-states mass, that of one band with both spins which would hold as many carriers as all their valleys do, is 25.1 mₑ. At the edge's own wavevector, the next band of its spin lies 0.01 eV lower. Among the states within 0.1 eV of the edge, that vertical distance falls to zero. The other spin's edge lies about 0.66 eV lower.", "HSE06 puts the valence top at Γ, so the holes' masses may differ from these.", "The gap of these bands, 1.77 eV, is well under HSE06's, 3.77, so their edges may be other states than the real ones, or have other shapes.", "The remaining notes are on the crystal's structure and ground state.", "The magnetic order is undecided, since the lowest states are too close to rank with confidence."], "on_the_method": {"known_error": "We have no test on magnets or on bands as narrow as its electrons' and holes', whose masses depend strongly on the functional, and whose real carriers often hop as small polarons."}}, "run_times": {"this_property": ["r²SCAN single point with band energies, 4 runs (24 atoms, 120 k-points, spin-polarised): from 63 s (bands at 41 k-points) to 3.5 min (bands at 320 k-points) on 16 vCPUs, summing to 7.9 min.", "BoltzTraP2, band interpolation and Boltzmann transport (24 atoms, 12 bands, 166 irreducible k-points): 3 s on 4 vCPUs (AMD EPYC).", "Together these used 2.1 vCPU-hours."]}}